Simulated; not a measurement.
{"formula": "Mo3Ga", "space_group": "Pm-3n", "property": "surface energy and work function", "of": {"face": "(1 0 0)", "terminations": ["Mo2Ga, with Mo at 1.24 Å beneath it as cut", "Mo, with Mo2Ga at 1.23 Å beneath it as cut"]}, "method": {"name": "r²SCAN on a slab", "program": "dft", "known_error": "In our r²SCAN tests, work functions were 0.2 eV too low on average and up to 0.7 (37 faces of 16 crystals), and five elements' mean surface energies within 21% of measurement; compounds' are untested."}, "notes": ["The surface stress is rough: in our test on one face of a metal, it went from 0.8 to 1.9 N/m with the mesh and the thickness.", "The cut breaks 36.9 Mo–Mo (2.47 to 3.02 Å) and 24.6 Mo–Ga (2.76 Å) bonds per nm², for the two new faces together.", "The slab's two sides differ, so its energy and stress are their means, and any pair of numbers is in the order of the terminations.", "The slab is bare and stoichiometric. A learned potential (PET-OMat) chose its cut and starting positions, from which r²SCAN relaxed it, with its middle held. A reconstruction may have been missed, and no other thickness was tried."], "structure": {"cell": {"a": 4.939}, "sites": [["Mo", "6c", 0.25, 0, 0.5], ["Ga", "2a", 0, 0, 0]], "relaxed_in": "r²SCAN", "starting_structure": "a measured one from the Crystallography Open Database", "slab": {"atoms": 24, "thickness_A": 14.8, "surface_cell": {"a": 4.94, "b": 4.94, "gamma": 90.0}}}, "values": {"mean_surface_energy_J_per_m2": 2.84, "work_function_eV": [4.65, 4.1], "mean_tensile_surface_stress_averaged_over_directions_N_per_m": 2.7, "outer_atoms_move_out_from_slab_middle_A": [{"Mo": -0.2, "Ga": 0.09}, {"Mo": -0.15}]}, "ground_state": {"method": "r²SCAN", "program": "dft", "energy_above_hull_meV_per_atom": 0, "magnetic_order": "none"}, "notes_on_the_results": {"notes": ["Another cut of this face gives 2.79 J/m²."]}, "run_times": {"this_property": ["The learned potential PET-OMat, first guess at the structure, which DFT may not use (8 atoms): 7 s on 4 vCPUs (Intel Xeon).", "The learned potential PET-OMat, screening and relaxations of candidate slabs, 3 runs (at most 112 atoms): from 29 s (1 face) to 86 s (8 faces) on 16 vCPUs (Intel Xeon), summing to 2.8 min.", "r²SCAN relaxation in a fixed cell, 5 runs (cell with vacuum): from 35 s (24 atoms, 48 k-points, 5 steps) to 92 s (48 atoms, 30 k-points, 7 steps) on 16 vCPUs (AMD EPYC), summing to 4.9 min.", "r²SCAN single point, 6 runs: from 17 s (16 atoms, 896 k-points) to 53 s (48 atoms, 56 k-points, cell with vacuum) on 16 vCPUs (AMD EPYC), summing to 3.6 min.", "r²SCAN single point, 3 runs (8 atoms): from 28 s (1,694 k-points) to 1.9 min (1,848 k-points) on 4 vCPUs (AMD EPYC), summing to 3.3 min.", "Together these used 3.2 vCPU-hours.", "These runs were for 5 cuts of its faces together."]}}